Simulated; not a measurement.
{"formula": "RbAcTa2O7", "space_group": "P4/mmm", "property": "refractive index and optical absorption", "method": {"name": "r²SCAN by independent particles, moved to HSE06's gap, without excitons, local fields, phonons or spin–orbit coupling", "program": "dft", "known_error": "In our tests on 54 crystals with direct gaps over 1.2 eV, it missed the refractive index measured below the gap by 3% on average, while Abbe numbers were about a quarter too high, and absorption near the edge was often only half the measured."}, "notes": ["The onsets share the error of HSE06's gap. In our tests on 25 oxides of early transition metals to which it gave 2 to 4 eV, HSE06 missed the measured gap, mostly an edge of absorption, by 0.4 eV on average, and was usually too wide.", "The remaining notes are on the crystal's structure and ground state.", "The gap in r²SCAN is typically 20 to 30% too narrow, by our tests."], "caution": "Some of these results are doubtful; see the notes after them.", "structure": {"cell": {"a": 3.898, "c": 11.342}, "sites": [["Rb", "1a", 0, 0, 0], ["Ac", "1b", 0, 0, 0.5], ["Ta", "2h", 0.5, 0.5, 0.2918], ["O", "1d", 0.5, 0.5, 0.5], ["O", "2h", 0.5, 0.5, 0.1351], ["O", "4i", 0, 0.5, 0.3286]], "relaxed_in": "r²SCAN", "starting_structure": "a calculated one from the Alexandria database"}, "values": {"refractive_index_at_long_wavelengths": 1.93, "electronic_permittivity": 3.72, "refractive_index_at_589_nm": 1.96, "refractive_index_at_589_nm_by_polarisation": {"across c": 1.95, "along c": 2.0}, "birefringence_at_long_wavelengths": 0.051, "birefringence_at_589_nm": 0.05, "abbe_number": 40, "onset_of_direct_absorption_at_1_per_μm_eV": 5.03, "onset_above_band_gap_eV": 1.1, "onset_of_direct_absorption_at_10_per_μm_eV": 5.82, "direct_absorption_at_589_nm_per_μm": 0, "efficiency_of_an_ideal_solar_cell_0.5_μm_thick_by_direct_absorption_percent": 0.0}, "ground_state": {"method": "r²SCAN", "program": "dft", "energy_above_hull_meV_per_atom": 6, "magnetic_order": "none"}, "notes_on_the_results": {"notes": ["Every transition is moved up by 1.06 eV, which makes the least direct gap 4.16 eV, as in HSE06. The band gap in HSE06 is 3.93 eV, and without phonons nothing is absorbed between the two.", "The transition across r²SCAN's least direct gap, at Γ, is weak: its Kane energy 2|p|²/m is 0.15 eV, as a mean over polarisations (0.22 across c and 0.00 along c). That is summed over the 3 transitions within about 0.03 eV of the lowest. The first transition at that point whose mean Kane energy is 1 eV or more lies 0.89 eV higher.", "Direct absorption that is under 1 per μm, but can still matter in a thick piece, begins at the least direct gap of 4.16 eV.", "Some polarisation reaches 1 per μm at 5.02 eV, and at 6.27 eV all of them do, a spread of 1.25 eV. By axis, it is first reached at 5.02 eV across c and 6.27 eV along c.", "Up to 11 eV, the mean ε₂, smoothed by 0.1 eV, has peaks of 6.4 at 8.0 eV and 4.3 at 9.1 eV.", "Spin–orbit coupling, which is left out, narrows the least direct gap by 0.17 eV, and may move the onsets by as much."]}, "run_times": {"this_property": ["HSE06 single point with band energies (11 atoms, 50 k-points, bands at 5 k-points): 22 s on 16 vCPUs (Intel Xeon).", "r²SCAN single point with independent-particle optics, 2 runs (11 atoms, 100 k-points): 21 s (1 k-point for the optics, 41 empty bands) and 3.8 min (59 empty bands, k·p interpolation between the k-points) on 4 vCPUs (Intel Xeon).", "Together these used 23 vCPU-minutes."]}}